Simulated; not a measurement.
{"formula": "Ti5Fe4Sb4", "space_group": "R3m", "property": "orbital make-up of the electronic states", "method": {"name": "r²SCAN, with Löwdin's projections of the states", "program": "our DFT code", "known_error": "In our tests on 61 crystals, our DFT code and VASP agreed within 0.05 eV on a centre and 1 point on a share nine times in ten, but another choice of orbitals often changes a share by 10 to 60% of itself, and typically moves a centre by 0.1 eV, or by 0.3 for an early metal's d and 0.7 for a metal's p."}, "notes": ["Our DFT code projects the states on free atoms' orbitals, made orthogonal by Löwdin's method, and our own script averages over energy, so counts and shares are approximate.", "A shell's centre is the mean energy of the middle 80% of its filled states, over all its element's atoms, and its marks are the means around their 10% and 90% points. Its count includes its share of the bonds, so a formally empty shell has one too.", "Energies are from the Fermi level, and states are counted down to −12 eV, or −17 for Ti 3d, Sb 5s and Sb 5p. A shell may have gaps between its marks, so its centre is a mean and needn't be a level. Weight in a distant band can pull a mark far out, and the centre too.", "Densities of states are of both spins, and are converged to about 5%, except beside narrow peaks and in dips. Those at the Fermi level are averaged over about 0.1 eV, so beside a steep edge they take in its tail.", "The rest of the states lies in shells that aren't named, such as most elements' outer s, or in no orbital, as between the atoms. Most metals' empty p shells aren't projected on, so their neighbours' counts and shares take in part of that weight.", "These states are calculated without spin–orbit coupling, which would split Sb 5p.", "The remaining notes are on the crystal's structure and ground state.", "r²SCAN puts the magnetic metals Cr, Fe and Co too low in energy beside many of their compounds, so one that has been made can seem unstable, most of all where that element is among its competing phases.", "r²SCAN can give a metal moments that are too large, or that the real one lacks, and can choose the wrong order."], "values": {"filled_shells": {"Ti 3d": {"electrons_per_atom": 3.0, "centre_eV": -1.93, "lower_mark_eV": -4.9, "upper_mark_eV": -0.6}, "Fe 3d": {"electrons_per_atom": 7.0, "centre_eV": -1.92, "lower_mark_eV": -3.7, "upper_mark_eV": -0.8}, "Sb 5s": {"electrons_per_atom": 1.5, "centre_eV": -10.58, "lower_mark_eV": -11.4, "upper_mark_eV": -7.9}, "Sb 5p": {"electrons_per_atom": 3.8, "centre_eV": -4.09, "lower_mark_eV": -5.9, "upper_mark_eV": -1.8}}, "states_at_the_fermi_level_per_eV_per_atom": 0.39, "mean_states_per_eV_per_atom_in_ranges_from_the_fermi_level": {"−1.5 to 0 eV": 1.07, "−0.3 to 0 eV": 0.5, "0 to 0.3 eV": 0.55, "0 to 1.5 eV": 0.75}, "shares_at_the_fermi_level_percent": {"Fe 3d": 55, "Ti 3d": 33, "Sb 5p": 4, "the rest": 8}, "states_at_the_fermi_level_per_eV_per_atom_of_its_element": {"Ti 3d": 0.34, "Fe 3d": 0.7, "Sb 5s": 0.004, "Sb 5p": 0.049}}, "structure": {"cell": {"a": 4.27, "c": 41.728}, "sites": [["Ti", "3a", 0, 0, 0], ["Ti", "3a", 0, 0, 0.0675], ["Ti", "3a", 0, 0, 0.2556], ["Ti", "3a", 0, 0, 0.5063], ["Ti", "3a", 0, 0, 0.7587], ["Fe", "3a", 0, 0, 0.1931], ["Fe", "3a", 0, 0, 0.4391], ["Fe", "3a", 0, 0, 0.6923], ["Fe", "3a", 0, 0, 0.9422], ["Sb", "3a", 0, 0, 0.133], ["Sb", "3a", 0, 0, 0.3725], ["Sb", "3a", 0, 0, 0.6289], ["Sb", "3a", 0, 0, 0.8804]], "relaxed_in": "r²SCAN", "starting_structure": "a calculated one from the Materials Project"}, "ground_state": {"method": "r²SCAN", "program": "our DFT code", "energy_above_hull_meV_per_atom": 102, "magnetic_order": "antiferromagnetic"}, "notes_on_the_results": {"notes": ["Within 1.5 eV of the Fermi level the density of states, per eV and atom and averaged over about 0.1 eV, is highest (2.15) at −1.05 eV. It stays above half of that from −1.83 to −0.83 eV, which reaches beyond those 1.5 eV. Within 1.5 eV of the Fermi level it is lowest (0.37) at −0.05 eV."]}, "run_times": {"this_property": ["Our DFT code, r²SCAN single point with density of states (26 atoms, 10×10×10 k-mesh, 18×18×18 k-mesh for the density of states, spin-polarised): 77 min on 16 vCPUs (AMD EPYC)."]}}